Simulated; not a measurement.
{"title": "Si₂H₆(g) → SiH₃* + SiH₃*, at two bonded surface atoms (bare Ge and bare Ge) on otherwise H-covered Si(110)", "sort": "dissociative adsorption", "process": "epitaxy on Si from the vapour, or its doping, pretreatment or contamination", "equation": "Si₂H₆(g) → SiH₃* + SiH₃*", "surface": "H-covered Si(110): unreconstructed. Each dangling bond bears H, except at the reacting site. The site is two bonded surface atoms (Ge and Ge), which are bare. What it costs to uncover a site isn't counted. In the equation, * marks a group on the surface.", "molecules": ["disilane"], "series": [{"series": "dissociative adsorption, as the site's atoms change (reaction: Si₂H₆(g) → SiH₃* + SiH₃*; crystal: Si; face: (110); cover of the other sites: H; site: two bonded surface atoms)", "what_changes": "the site's atoms", "here": "at two bonded surface atoms (bare Ge and bare Ge)"}, {"series": "dissociative adsorption, as the face changes (reaction: Si₂H₆(g) → SiH₃* + SiH₃*; crystal: Si; cover of the other sites: H; site's atoms: Ge and Ge)", "what_changes": "the face", "here": "(110), at two bonded surface atoms (bare Ge and bare Ge)"}, {"series": "dissociative adsorption, as the reaction changes (crystal: Si; face: (110); cover of the other sites: H; at two bonded surface atoms (bare Ge and bare Ge))", "what_changes": "the reaction", "here": "Si₂H₆(g) → SiH₃* + SiH₃*"}], "method": {"slab": "The slab has 5 atomic layers, and was built at the bulk's r²SCAN+rVV10 lattice constants. Its lowest layer is held, as is the underside's ending of H. The top's reconstruction and cover were chosen, and weren't tested against others. For this record DFT relaxed all but the 24 held atoms of the slab's 82 (Ge₂Si₅₈H₂₂), in a periodic cell of 11.53 by 10.87 Å at 90° (1.25 nm²) that is 27.5 Å high.", "dft": "Plane-wave PAW DFT in our DFT code, with a cutoff of 510 eV (around which the plane waves fade out), a 2×2 mesh of k-points shifted from Γ by 0.5 and 0.5 of a step, Gaussian smearing of 0.02 eV and a dipole correction. Each gas is one molecule in a box, at the same cutoff. Structures were converged on r²SCAN+rVV10's own forces, to 0.03 eV/Å unless a doubt says otherwise, by our optimiser, in which a learned potential only chooses the next point. Each energy is then a single point with a search for lower electronic states, magnetic ones included. The values in HSE06-D3(BJ), rev-vdW-DF2 and RPBE are such single points on r²SCAN+rVV10's structures, and not those methods' own minima or saddles. RPBE has no dispersion term, so can put a state that dispersion binds, as it does a large adsorbed molecule, far too high.", "search": "Paths were searched with the potential PET-MAD (PET-MAD-S 1.6, learned from r²SCAN without spin), with D3(BJ) added. From 2 choices of reacting atoms it relaxed 110 poses with the bonds half made, tried to climb from 19 of them to saddles, and drove the bonds from 10 other starts, and found 11 paths, repeats included. 4 of the lowest paths were then tried in DFT. The record gives one that runs downhill from the gas if there is one, and otherwise the lowest, preferring those without side reactions. Each saddle has a negative curvature in DFT, and was followed down on both sides. A lower path, or another reaction altogether, may exist. Any barrier between the gas and the path's start wasn't searched for in DFT.", "clusters": "A value “on a cluster” is the slab's in HSE06-D3(BJ), plus the named method's less HSE06-D3(BJ)'s on H18Ge2Si6, which is cut from each structure around the reacting atoms, with H on its 10 cut bonds. A gas is its own cluster. Those runs are our DFT code's, all-electron and scalar-relativistic, with the functionals in x2c-TZVPPall with added diffuse functions, and with no counterpoise correction. CCSD(T) is on restricted Hartree–Fock orbitals, with a frozen core and frozen natural orbitals, in x2c-TZVPPall, and MP2 adds the step to x2c-QZVPPall with diffuse functions, without extrapolating. Whatever the cluster leaves out, such as most of a molecule's binding by dispersion, stays the hybrid's. As a test of the cut, the change from r²SCAN+rVV10 to HSE06-D3(BJ) in the barrier differs by 0.01 eV between cluster and slab, or 1% of that value.", "zero_point_terms": "They are harmonic, from the vibrations of 16 atoms at and around the reacting bonds, with all the others held. Each is for r²SCAN+rVV10's own states, and needn't suit a method whose value is between others.", "warnings": "The optimiser's points go through the program's interface for dynamics, which can warn of a trajectory's energy whenever the search jumps to an unrelated structure. A real change of electronic state at a given structure shows against its single point, and is then listed as a doubt."}, "known_errors": ["This sort of step missed our check against measurements. Against 3 measured activation energies of hydrides' and HCl's sticking on Si(001) and Ge(001), with zero-point terms added and the lowest of our mechanisms for each, r²SCAN+rVV10 was off by 0.33 eV on average (98% of their mean size), and too low in each. On the same structures the error was 0.26 eV (77%) in HSE06-D3(BJ), 0.21 eV (62%) in rev-vdW-DF2, 0.19 eV (57%) in RPBE. An apparent activation energy of sticking is only a rough measure of the saddle's energy from the gas.", "In 94 random steps of this kind, a second search with two to four times the tries found a path more than 0.1 eV lower, or one with no barrier, in 6, where barriers averaged 1.0 eV. Six slower ones hadn't ended, and neither search can find a mechanism that wasn't among its routes.", "On our structures, mostly of non-metals, VASP's single points repeated 133 of r²SCAN+rVV10's barriers to 0.008 eV on average (1% of their mean size), and 159 reaction energies to 0.012 eV (1%). A finer k-mesh moved such values by under 0.01 eV on average (under 1%), and by 0.17 eV at most.", "Energies are electronic ones, extrapolated to no smearing, with no zero-point, thermal or entropy terms and no spin–orbit coupling. They hold for this slab and coverage, and the slab's size wasn't varied for this case."], "reacting_bonds": {"site_and_mechanism": "SiH₃ goes to a surface Ge atom and SiH₃ to the other", "bonds_to_form": ["Si83–Ge5", "Si84–Ge2"], "bonds_to_break": ["Si83–Si84"]}, "outcome": "One saddle was found on the path.", "values": [{"quantity": "barrier", "definition": "The energy of the saddle less that of the path's start.", "eV": {"r²SCAN+rVV10": 0.75, "CCSD(T) on a cluster": 0.89, "HSE06-D3(BJ)": 0.76, "rev-vdW-DF2": 0.85, "RPBE": 0.94, "ωB97M-V on a cluster": 0.9}, "agreement": "The slab's 3 methods with dispersion span 0.10 eV, or 13% of r²SCAN+rVV10's value.", "zero_point_term_to_add_eV": {"r²SCAN+rVV10": -0.04}}, {"quantity": "saddle's energy from the gas", "definition": "The energy of the saddle less that of the reactants apart. It's negative where the saddle lies below the gas's level.", "eV": {"r²SCAN+rVV10": 0.34, "CCSD(T) on a cluster": 0.44, "HSE06-D3(BJ)": 0.17, "rev-vdW-DF2": 0.46, "RPBE": 1.18, "ωB97M-V on a cluster": 0.39}, "agreement": "The slab's 3 methods with dispersion agree on the sign, and span 0.29 eV, or 85% of r²SCAN+rVV10's value. RPBE, without dispersion, has the same sign as r²SCAN+rVV10.", "zero_point_term_to_add_eV": {"r²SCAN+rVV10": -0.02}}, {"quantity": "reverse barrier", "definition": "The energy of the saddle less that of the path's end.", "eV": {"r²SCAN+rVV10": 2.42, "CCSD(T) on a cluster": 2.72, "HSE06-D3(BJ)": 2.46, "rev-vdW-DF2": 2.22, "RPBE": 2.09, "ωB97M-V on a cluster": 2.66}, "agreement": "The slab's 3 methods with dispersion span 0.24 eV, or 10% of r²SCAN+rVV10's value.", "zero_point_term_to_add_eV": {"r²SCAN+rVV10": -0.09}}, {"quantity": "largest rise", "definition": "Each method's own largest rise from one state to a later one, between the reactants and the products, among the states that it calculated. In r²SCAN+rVV10 it's from the path's start to the saddle.", "eV": {"r²SCAN+rVV10": 0.75, "CCSD(T) on a cluster": 0.89, "HSE06-D3(BJ)": 0.76, "rev-vdW-DF2": 0.85, "RPBE": 1.18, "ωB97M-V on a cluster": 0.9}, "agreement": "The slab's 3 methods with dispersion span 0.10 eV, or 13% of r²SCAN+rVV10's value.", "zero_point_term_to_add_eV": {"r²SCAN+rVV10": -0.04}}, {"quantity": "adsorption energy", "definition": "The energy of the path's start less that of the reactants apart. It's negative where the gas binds, before it reacts. Only places near the reacting sites were searched.", "eV": {"r²SCAN+rVV10": -0.41, "CCSD(T) on a cluster": -0.45, "HSE06-D3(BJ)": -0.58, "rev-vdW-DF2": -0.39, "RPBE": 0.24, "ωB97M-V on a cluster": -0.5}, "agreement": "The slab's 3 methods with dispersion agree on the sign, and span 0.19 eV, or 46% of r²SCAN+rVV10's value. RPBE, without dispersion, has the opposite sign to r²SCAN+rVV10.", "zero_point_term_to_add_eV": {"r²SCAN+rVV10": 0.02}}, {"quantity": "reaction energy", "definition": "The energy of the path's end less that of the reactants apart. It's negative where the step releases energy. The product is the minimum in which this path ends, and may not be the lowest.", "eV": {"r²SCAN+rVV10": -2.08, "CCSD(T) on a cluster": -2.28, "HSE06-D3(BJ)": -2.29, "rev-vdW-DF2": -1.76, "RPBE": -0.91, "ωB97M-V on a cluster": -2.27}, "agreement": "The slab's 3 methods with dispersion agree on the sign, and span 0.53 eV, or 25% of r²SCAN+rVV10's value. RPBE, without dispersion, has the same sign as r²SCAN+rVV10.", "zero_point_term_to_add_eV": {"r²SCAN+rVV10": 0.07}}], "rate_constants": {"about": "log₁₀ of rates in s⁻¹ over one saddle at one site, by harmonic transition-state theory. Each takes its method's energies, and r²SCAN+rVV10's quantum vibrations of the atoms that the zero-point terms cover, with those under 50 cm⁻¹ raised to that. The spread is that of the methods with dispersion. It isn't the whole error, since tunnelling, other paths, anharmonic motion and the other atoms' entropy are left out. None is given where a barrier is too low for the theory, or from a molecule that the method binds by under 3kT. They haven't been checked against measurements, and aren't rates of growth or etching.", "tables": [{"of": "From the gas over the saddle. It's for a free site and an ideal gas at 1 Torr, and holds while adsorbed molecules mostly desorb again. None is given where they would mostly fill the site.", "rates": [{"celsius": 400, "log10_per_second": {"r²SCAN+rVV10": -1.4, "CCSD(T) on a cluster": -2.1, "HSE06-D3(BJ)": -0.2, "rev-vdW-DF2": -2.3, "RPBE": -7.7, "ωB97M-V on a cluster": -1.8}, "spread_in_decades": 2.1}, {"celsius": 600, "log10_per_second": {"r²SCAN+rVV10": -0.7, "CCSD(T) on a cluster": -1.3, "HSE06-D3(BJ)": 0.2, "rev-vdW-DF2": -1.4, "RPBE": -5.6, "ωB97M-V on a cluster": -1.0}, "spread_in_decades": 1.6}, {"celsius": 800, "log10_per_second": {"r²SCAN+rVV10": -0.2, "CCSD(T) on a cluster": -0.7, "HSE06-D3(BJ)": 0.6, "rev-vdW-DF2": -0.8, "RPBE": -4.2, "ωB97M-V on a cluster": -0.5}, "spread_in_decades": 1.4}, {"celsius": 1000, "log10_per_second": {"r²SCAN+rVV10": 0.1, "CCSD(T) on a cluster": -0.2, "HSE06-D3(BJ)": 0.8, "rev-vdW-DF2": -0.3, "RPBE": -3.2, "ωB97M-V on a cluster": -0.1}, "spread_in_decades": 1.1}]}, {"of": "From the path's start over the saddle. The molecule can desorb instead, so this doesn't rank gases by how readily they react.", "rates": [{"celsius": 400, "log10_per_second": {"r²SCAN+rVV10": 6.3, "CCSD(T) on a cluster": 5.2, "HSE06-D3(BJ)": 6.2, "rev-vdW-DF2": 5.5, "RPBE": null, "ωB97M-V on a cluster": 5.2}, "spread_in_decades": 1.1}, {"celsius": 600, "log10_per_second": {"r²SCAN+rVV10": 7.5, "CCSD(T) on a cluster": 6.7, "HSE06-D3(BJ)": 7.5, "rev-vdW-DF2": 6.9, "RPBE": null, "ωB97M-V on a cluster": 6.6}, "spread_in_decades": 0.9}, {"celsius": 800, "log10_per_second": {"r²SCAN+rVV10": 8.2, "CCSD(T) on a cluster": 7.6, "HSE06-D3(BJ)": 8.2, "rev-vdW-DF2": 7.8, "RPBE": null, "ωB97M-V on a cluster": 7.6}, "spread_in_decades": 0.6}, {"celsius": 1000, "log10_per_second": {"r²SCAN+rVV10": 8.8, "CCSD(T) on a cluster": 8.2, "HSE06-D3(BJ)": 8.8, "rev-vdW-DF2": 8.4, "RPBE": null, "ωB97M-V on a cluster": 8.2}, "spread_in_decades": 0.6}]}, {"of": "Backwards from the path's end over the saddle.", "rates": [{"celsius": 400, "log10_per_second": {"r²SCAN+rVV10": -4.7, "CCSD(T) on a cluster": -6.9, "HSE06-D3(BJ)": -5.0, "rev-vdW-DF2": -3.2, "RPBE": -2.2, "ωB97M-V on a cluster": -6.5}, "spread_in_decades": 3.7}, {"celsius": 600, "log10_per_second": {"r²SCAN+rVV10": -0.6, "CCSD(T) on a cluster": -2.4, "HSE06-D3(BJ)": -0.9, "rev-vdW-DF2": 0.5, "RPBE": 1.3, "ωB97M-V on a cluster": -2.1}, "spread_in_decades": 2.9}, {"celsius": 800, "log10_per_second": {"r²SCAN+rVV10": 1.9, "CCSD(T) on a cluster": 0.5, "HSE06-D3(BJ)": 1.7, "rev-vdW-DF2": 2.8, "RPBE": 3.5, "ωB97M-V on a cluster": 0.7}, "spread_in_decades": 2.3}, {"celsius": 1000, "log10_per_second": {"r²SCAN+rVV10": 3.6, "CCSD(T) on a cluster": 2.5, "HSE06-D3(BJ)": 3.5, "rev-vdW-DF2": 4.4, "RPBE": 5.0, "ωB97M-V on a cluster": 2.7}, "spread_in_decades": 1.9}]}]}, "states": {"about": "All of these are r²SCAN+rVV10's, unless a key names another method. An atom's number is its place in the cell, and a bonded neighbour is any atom within about 1.3 times the sum of the covalent radii, which at a saddle can be a mere contact. Energies count from the surface before the step, with any arriving gas far away. An imaginary wavenumber is from DFT's curvature along a direction that the optimiser's model gave, so its size is a lower limit. Stiff vibrations are the harmonic ones above 1300 cm⁻¹, of the atoms around the reacting bonds alone. Bader's charges are left out where their basins were doubtful, and on a slab with covalent bonds between like atoms, where their signs can mislead. Löwdin's are on another scale, and are too positive by the electrons that their orbitals miss, as their mean shows. A slab's gap and edges are those of the whole thin slab at its k-points, surface states and underside included, so they aren't the material's own. Those points omit Γ, so they can overstate even the slab's gap, and serve only to compare states. Where a molecule has no bound empty level, its LUMO is a state of its box. The dipole is the whole cell's, and is positive where its positive end is on top.", "in_order": [{"state": "the surface before the step", "is": "a minimum", "stiff_vibrations_per_cm": [2130, 2158], "bonded_neighbours_Å": {"Ge2": "Ge5 2.40, Si4 2.44, Si14 2.52", "Ge5": "Si3 2.38, Si17 2.38, Ge2 2.40"}, "loewdin_charges_e": {"Ge2": -0.13, "Ge5": 0.16, "mean of all atoms": 0.04}, "gap_eV": {"r²SCAN+rVV10": 1.15, "HSE06-D3(BJ)": 1.58}, "band_edges_from_the_vacuum_eV": {"r²SCAN+rVV10": {"highest_filled": -5.23, "lowest_empty": -4.08}, "HSE06-D3(BJ)": {"highest_filled": -5.43, "lowest_empty": -3.86}}, "dipole_e_Å": -0.05}, {"state": "the arriving gas", "is": "a molecule of Si₂H₆", "lengths_Å": {"Si83–Si84": 2.34}, "stiff_vibrations_per_cm": [2209, 2214, 2215, 2216, 2224, 2225], "bonded_neighbours_Å": {"Si83": "H88 1.48, H89 1.48, H90 1.48, Si84 2.34", "Si84": "H87 1.48, H86 1.48, H85 1.48, Si83 2.34"}, "loewdin_charges_e": {"Si83": 0.4, "Si84": 0.4, "mean of all atoms": 0.05}, "homo_lumo_gap_eV": {"r²SCAN+rVV10": 7.19, "HSE06-D3(BJ)": 7.45}}, {"state": "the path's start", "is": "a minimum", "energy_eV": -0.41, "lengths_Å": {"Si83–Ge5": 3.34, "Si84–Ge2": 3.76, "Si83–Si84": 2.34}, "stiff_vibrations_per_cm": [1931, 2118, 2146, 2198, 2216, 2231, 2232, 2246], "bonded_neighbours_Å": {"Ge2": "Ge5 2.43, Si4 2.43, Si14 2.48", "Ge5": "Si3 2.39, Si17 2.39, Ge2 2.43", "Si83": "H88 1.48, H90 1.48, H89 1.53, Si84 2.34", "Si84": "H85 1.48, H87 1.48, H86 1.49, Si83 2.34"}, "loewdin_charges_e": {"Ge2": -0.2, "Ge5": 0.16, "Si83": 0.44, "Si84": 0.4, "mean of all atoms": 0.04}, "gap_eV": {"r²SCAN+rVV10": 1.42, "HSE06-D3(BJ)": 1.84}, "dipole_e_Å": 0.2}, {"state": "the saddle", "is": "a saddle", "energy_eV": 0.34, "lengths_Å": {"Si83–Ge5": 2.61, "Si84–Ge2": 2.57, "Si83–Si84": 2.54}, "angles_deg": {"Si84–Si83–Ge5": 92, "Si83–Si84–Ge2": 79}, "imaginary_wavenumber_per_cm": 181, "stiff_vibrations_per_cm": [1987, 2065, 2137, 2153, 2166, 2195, 2208], "bonded_neighbours_Å": {"Ge2": "Si4 2.40, Si14 2.43, Si84 2.57, Ge5 2.44", "Ge5": "H89 1.73, Si3 2.38, Si17 2.39, Si83 2.61, Ge2 2.44", "Si83": "H90 1.49, H88 1.49, H89 1.70, Si84 2.54, Ge5 2.61", "Si84": "H85 1.49, H87 1.51, H86 1.52, Si83 2.54, Ge2 2.57"}, "loewdin_charges_e": {"Ge2": -0.12, "Ge5": 0.1, "Si83": 0.33, "Si84": 0.4, "mean of all atoms": 0.04}, "gap_eV": {"r²SCAN+rVV10": 1.69, "HSE06-D3(BJ)": 2.12}, "dipole_e_Å": -0.14, "other_bonds_since_the_reactants": "Ge5–H89 formed"}, {"state": "the path's end", "is": "a minimum", "energy_eV": -2.08, "lengths_Å": {"Si83–Ge5": 2.4, "Si84–Ge2": 2.39, "Si83–Si84": 3.97}, "stiff_vibrations_per_cm": [2147, 2147, 2189, 2195, 2204, 2205, 2241, 2247], "bonded_neighbours_Å": {"Ge2": "Si4 2.38, Si14 2.39, Si84 2.39, Ge5 2.43", "Ge5": "Si3 2.38, Si17 2.39, Si83 2.40, Ge2 2.43", "Si83": "H89 1.48, H88 1.49, H90 1.49, Ge5 2.40", "Si84": "H87 1.48, H86 1.49, H85 1.49, Ge2 2.39"}, "loewdin_charges_e": {"Ge2": -0.09, "Ge5": -0.08, "Si83": 0.43, "Si84": 0.43, "mean of all atoms": 0.04}, "gap_eV": {"r²SCAN+rVV10": 2.03, "HSE06-D3(BJ)": 2.46}, "dipole_e_Å": -0.01}]}, "structures": {"about": "Positions in Å of the reacting groups and the atoms that hold them, with the vacuum along +z. The slab is periodic in its plane, so two bonded atoms may be printed a cell apart. The minima and saddles are r²SCAN+rVV10's.", "the path's start": "Ge2 3.71 1.04 15.31; Si3 7.71 1.34 14.85; Si4 1.96 2.67 14.88; Ge5 5.59 2.41 14.60; Si14 3.87 0.05 13.04; Si17 5.75 4.12 12.93; Si83 6.07 3.81 17.59; Si84 4.88 2.14 18.71; H85 5.41 0.80 18.38; H86 5.09 2.41 20.16; H87 3.43 2.23 18.41; H88 7.54 3.64 17.73; H89 5.80 3.79 16.09; H90 5.67 5.18 18.02", "the saddle": "Ge2 3.82 1.22 15.09; Si3 7.78 1.34 14.89; Si4 1.95 2.71 14.89; Ge5 5.79 2.63 14.78; Si14 3.81 -0.01 12.99; Si17 5.77 4.14 12.92; Si83 5.35 3.04 17.32; Si84 4.27 0.76 17.59; H85 5.52 -0.04 17.60; H86 4.11 1.35 18.98; H87 3.12 -0.20 17.65; H88 6.58 3.31 18.12; H89 6.00 3.86 15.98; H90 4.41 4.17 17.57", "the path's end": "Ge2 3.82 1.32 14.95; Si3 7.70 1.35 14.88; Si4 1.91 2.73 14.88; Ge5 5.79 2.76 14.95; Si14 3.84 -0.04 12.99; Si17 5.76 4.11 12.99; Si83 5.75 3.79 17.12; Si84 3.86 0.30 17.12; H85 5.15 0.67 17.76; H86 2.75 0.87 17.92; H87 3.75 -1.18 17.12; H88 6.89 3.27 17.91; H89 5.82 5.27 17.11; H90 4.48 3.38 17.78"}, "run_times": ["relaxations with the learned potential PET-MAD and D3(BJ) (82 atoms): 38 s on 8 vCPUs (Intel Xeon).", "search for the step's paths with the learned potential PET-MAD and D3(BJ) (90 atoms): 1,053 s on 16 vCPUs (Intel Xeon).", "r²SCAN+rVV10 relaxation in our DFT code, with the learned potential PET-MAD choosing the steps, 3 runs (82 to 90 atoms): 38 to 73 s each on 16 vCPUs (AMD EPYC).", "r²SCAN+rVV10 single point in our DFT code, with a search for lower electronic states, 6 runs (82 to 90 atoms): 78 to 262 s each on 16 vCPUs (AMD EPYC, Intel Xeon).", "r²SCAN+rVV10 relaxation of a molecule in our DFT code, with the learned potential PET-MAD choosing the steps (8 atoms): 16 s on 8 vCPUs (AMD EPYC).", "r²SCAN+rVV10 single point of a molecule in our DFT code, with a search for lower electronic states (8 atoms): 25 s on 8 vCPUs (AMD EPYC).", "r²SCAN+rVV10 search for saddles and their ends in our DFT code, with the learned potential PET-MAD choosing the steps (90 atoms): 770 s on 16 vCPUs (AMD EPYC).", "rev-vdW-DF2 single point of a molecule in our DFT code, with a search for lower electronic states (8 atoms): 11 s on 8 vCPUs (AMD EPYC).", "RPBE single point of a molecule in our DFT code, with a search for lower electronic states (8 atoms): 6 s on 8 vCPUs (AMD EPYC).", "HSE06-D3(BJ) single point of a molecule in our DFT code, with a search for lower electronic states (8 atoms): 13 s on 8 vCPUs (AMD EPYC).", "rev-vdW-DF2 single point in our DFT code, with a search for lower electronic states (82 atoms): 45 s on 16 vCPUs (AMD EPYC).", "RPBE single point in our DFT code, with a search for lower electronic states (82 atoms): 50 s on 16 vCPUs (Intel Xeon).", "HSE06-D3(BJ) single point in our DFT code, with a search for lower electronic states (82 atoms): 18 s on one H200.", "rev-vdW-DF2 single points on 3 structures in our DFT code, with a search for lower electronic states (90 atoms): 134 s on 16 vCPUs (AMD EPYC).", "RPBE single points on 3 structures in our DFT code, with a search for lower electronic states (90 atoms): 159 s on 16 vCPUs (AMD EPYC).", "HSE06-D3(BJ) single points on 3 structures in our DFT code, with a search for lower electronic states (90 atoms): 39 s on one H200.", "r²SCAN+rVV10 force constants by finite differences in our DFT code, 4 runs (82 to 90 atoms): 710 to 939 s each on 16 vCPUs (AMD EPYC, Intel Xeon).", "r²SCAN+rVV10 force constants by finite differences in our DFT code (8 atoms): 80 s on 8 vCPUs (AMD EPYC).", "single points of a molecule or a capped cluster in HSE06-D3(BJ), ωB97M-V, r²SCAN+rVV10, in a triple-zeta basis, in our DFT code, 5 runs (8 to 26 atoms): 5 to 46 s each on 8 vCPUs (AMD EPYC).", "CCSD(T) of a molecule or a capped cluster in a triple-zeta basis, with MP2 in a quadruple-zeta one, in our DFT code (18 atoms): 68 s on 16 vCPUs (AMD EPYC).", "CCSD(T) of a molecule or a capped cluster in a triple-zeta basis, with MP2 in a quadruple-zeta one, in our DFT code (8 atoms): 6 s on 8 vCPUs (AMD EPYC).", "CCSD(T) of a molecule or a capped cluster in a triple-zeta basis, with MP2 in a quadruple-zeta one, in our DFT code, 3 runs (26 atoms): 131 to 168 s each on 32 vCPUs (AMD EPYC)."]}